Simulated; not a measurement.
{"fragment": "CH3CH2OH", "formula": "C2H6O", "covered_by": "PF3*, 3 in the cell, or 2.9 a nm²", "face": "Ru(0001)", "about": "Part of a network of reactions for the thermal atomic layer deposition of Ru on itself. The slab was cut from the crystal at rev-vdW-DF2's lattice (a = 2.711, c = 4.276 Å), and is 6.4 Å thick, with its lowest 50% of atoms held. In rev-vdW-DF2's tests of this slab with Cl, CO and an adatom, a finer k-mesh than the energies' moved an energy of adsorption by up to 0.01 eV (0.5%), a wider cell (where the site was the same) by 0.01 eV (0.6%), and more held layers by 0.07 eV (3.3%), where the percentages are of those energies' mean size.", "method": "Plane-wave PAW DFT in our DFT code. rev-vdW-DF2 made the structures and vibrations, from starts that learned potentials proposed, and r²SCAN+rVV10, optB88-vdW and RPBE are single points on those structures. optB88-vdW is close kin to rev-vdW-DF2, so their agreement shows little. RPBE has no dispersion, so it binds large fragments too weakly, to the slab and to each other. A star marks what is adsorbed. Energies are electronic, with no zero-point energy unless they say so. PET-MAD ran with D3 dispersion. The slab is Ru64, with its lowest 32 atoms held, in a cell of 1.02 nm² by 25 Å, with a dipole correction. Its k-mesh is 2×2 shifted for structures and 3×3 shifted for energies, which are extrapolated from a Gaussian smearing of 0.2 eV. Each energy had a search for lower electronic states. rev-vdW-DF2's also tested for a magnet, and the other methods have spin only where it found one. In a bond or a structure the slab's atoms are marked (s) and the layer's (l), and z is from the slab's highest atom under the layer alone. Atoms count as bonded within 1.22 times the sum of their covalent radii plus 0.1 Å, and hollows of different stacking aren't told apart. Wavenumbers are with the slab held still, so by the reduced mass the stretch of a bond to one of its atoms is too low, by up to about half where that atom is much the lighter. The layer is held still too, so the stretch of a heavy atom's bond to one of its light atoms can be several times too low. The layer's copies are spectators, and whatever the equation names is added to them. Every structure has that same count, which stay whole on the slab but are arranged anew, and its energy is taken against the layer alone, as its own search arranged it, which needn't be the lowest way. What is added can squeeze the spectators into the rest of a small cell, which can cost more than on a wide face at this coverage. Only a metal atom that is added, bare or in a complex, may bond to spectators, and not if one of its ligands is their like. Any other bond to one counts as another species, and so as another step. Whether such a layer would form, or last at a process's temperature, isn't tested here.", "the_layer_alone_in_rev-vdW-DF2": {"copies_by_their_bonds": {"P to 1 Ru": 3}}, "known_errors": ["Against 9 binding energies of H, O and small molecules on Ru, Rh and Ir, derived from measurements, the mean absolute error was 0.33 eV (29% of the mean size) in rev-vdW-DF2, 0.49 (43%) in r²SCAN+rVV10, 0.33 (29%) in optB88-vdW and 0.29 (25%) in RPBE. In rev-vdW-DF2, all of them were too strong. RPBE's error is mostly that of NH₃ and two alkanes, which it binds too weakly or not at all. In rev-vdW-DF2, 7 differences between them of over 0.2 eV (0.61 on average) were 25% off, and 100% had the right sign. So rev-vdW-DF2 missed our pass mark (0.2 eV and 25%, with differences under 50% off and 85% right in sign). Trends between faces are barely tested. No measured case had a halogen, a precursor or a large ligand, or was on Mo or a compound.", "That check is of clean faces. Among spectators only two values were checked, water's binding among O on Ru and CO's barrier to burning among O on Rh (with 0.44 of a layer, against the measured 0.5), and the mean absolute error was 0.18 eV (20% of the mean size) in rev-vdW-DF2, 0.33 (37%) in r²SCAN+rVV10, 0.18 (21%) in optB88-vdW and 0.27 (30%) in RPBE. These are too few for a pass.", "A lower arrangement may exist. A fragment that is no step's reactant has seldom had such a start.", "Of 161 random states and tops on covered faces, a search twice as long from another seed found one lower by over 0.1 eV for 29 (18%), by 1.12 eV at most, and only a higher one for 25. It found one for 1 of the 2 that had none.", "In 14 random cases with no spin in the narrower cells, VASP's r²SCAN+rVV10 gave the saddles' heights over their two ends within 0.008 eV of this program's on average (1.0% of their mean size), and 0.04 eV at worst."], "search": "The learned potential PET-MAD relaxed 72 starts, and then 32 changes to the lowest. Some were set aside, as a spectator broke up (2 starts). Another learned potential relaxed the lowest again. DFT relaxed 5 of the proposed structures.", "reaction": "CH3CH2OH(g) → CH3CH2OH*", "its_energy_eV": {"covered": {"rev-vdW-DF2": -1.01, "r²SCAN+rVV10": -1.19, "optB88-vdW": -1.12, "RPBE": -0.03, "range": "1.16 eV, 139% of their mean size (0.18 eV without RPBE)", "signs": "too near zero to tell"}, "clean": {"rev-vdW-DF2": -0.83, "r²SCAN+rVV10": -1.02, "optB88-vdW": -0.88, "RPBE": -0.03}}, "rise_from_the_clean_face_eV": {"rev-vdW-DF2": -0.17, "r²SCAN+rVV10": -0.18, "optB88-vdW": -0.24, "RPBE": 0.0, "range": "0.24 eV, 163% of their mean size (0.07 eV without RPBE)", "signs": "too near zero to tell"}, "in_rev-vdW-DF2": {"bonded": "O to 1 Ru", "bonded_on_the_clean_face": "O to 1 Ru", "bonds_to_the_slab_Å": {"O8–Ru(s)": [2.25]}, "own_bonds_Å": {"C1–H2": 1.1, "C1–H3": 1.1, "C1–H4": 1.11, "C1–C5": 1.51, "C5–H6": 1.1, "C5–H7": 1.1, "C5–O8": 1.47, "O8–H9": 0.98}, "bader_charge_e": 0.08, "bader_charges_e": {"C1": 0.03, "H2": 0.03, "H3": 0.03, "H4": -0.01, "C5": 0.42, "H6": 0.02, "H7": 0.03, "O8": -1.05, "H9": 0.57}, "work_function_eV": {"the_layer_alone": 5.68, "with_it": 5.05}, "wavenumbers_cm-1": "67 90 96 108 159 230 293 394 487 777 825 990 1026 1114 1218 1257 1345 1370 1419 1422 1445 2871 2898 2982 2999 3046 3566", "to_the_nearest_spectators_Å": ["H9–F(l) 2.35", "H2–F(l) 2.58", "H6–F(l) 2.58"], "structure_Å": "C1 0.00 0.00 3.41; H2 -0.05 0.97 3.92; H3 -0.44 -0.77 4.06; H4 -0.62 0.05 2.49; C5 1.42 -0.37 3.07; H6 1.49 -1.35 2.56; H7 2.06 -0.40 3.97; O8 1.98 0.65 2.18; H9 2.95 0.68 2.31; Ru(s) 1.81 0.58 -0.06; F(l) 4.74 -0.70 2.94; F(l) -0.89 3.22 2.98; F(l) -0.10 -3.31 3.11"}, "run_times": ["a search for a fragment's layers with the learned potential PET-MAD (96 atoms): 1,696 s on 16 vCPUs (AMD EPYC).", "anneals by molecular dynamics, and relaxations with a learned potential, and not DFT (76 atoms): 89 s on one shared H100.", "relaxations with a learned potential, and not DFT, 2 runs (76 to 85 atoms): 2 s each on one shared H100.", "rev-vdW-DF2 relaxation of a slab in our DFT code, 9 runs (76 to 85 atoms): 71 to 467 s each on 16 vCPUs (AMD EPYC, Intel Xeon).", "rev-vdW-DF2 single point on a slab in our DFT code, with a search for lower electronic states, 4 runs (76 to 85 atoms): 37 to 927 s each on 16 vCPUs (AMD EPYC, Intel Xeon).", "a search for a fragment's poses with the learned potential PET-MAD (73 atoms): 153 s on 16 vCPUs (AMD EPYC).", "a search for a fragment's poses among spectators with the learned potential PET-MAD (85 atoms): 427 s on 16 vCPUs (AMD EPYC).", "r²SCAN+rVV10 single point on a slab in our DFT code, with a search for lower electronic states, 2 runs (76 to 85 atoms): 176 to 532 s each on 16 vCPUs (AMD EPYC, Intel Xeon).", "optB88-vdW single point on a slab in our DFT code, with a search for lower electronic states, 2 runs (76 to 85 atoms): 54 to 147 s each on 16 vCPUs (AMD EPYC, Intel Xeon).", "RPBE single point on a slab in our DFT code, with a search for lower electronic states, 2 runs (76 to 85 atoms): 43 to 71 s each on 16 vCPUs (AMD EPYC, Intel Xeon).", "rev-vdW-DF2 force constants of an adsorbate by finite differences in our DFT code, 2 runs (85 atoms): 646 to 695 s each on 16 vCPUs (AMD EPYC, Intel Xeon)."]}